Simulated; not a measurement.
{"formula": "NaMg2GaS4", "space_group": "I-42m", "property": "band gap", "method": {"name": "HSE06, without phonons or spin–orbit coupling, but for the values that name the coupling", "program": "dft", "known_error": "In our tests on crystals other than halides to which it gave 4 to 6 eV, HSE06 missed 14 measured band gaps by 0.4 eV on average, nearly always too narrow, and 28 edges of absorption by as much, either way."}, "structure": {"cell": {"a": 5.999, "c": 10.151}, "sites": [["Na", "2a", 0, 0, 0], ["Mg", "4d", 0, 0.5, 0.25], ["Ga", "2b", 0, 0, 0.5], ["S", "8i", 0.2197, 0.2197, 0.3711]], "relaxed_in": "r²SCAN", "starting_structure": "a calculated one from the Alexandria database"}, "values": {"band_gap_eV": 4.18, "gap_type": "direct", "valence_top_at": "Γ", "conduction_bottom_at": "Γ", "least_direct_gap_eV": 4.18, "band_gap_with_spin_orbit_eV": 4.17}, "ground_state": {"method": "r²SCAN", "program": "dft", "energy_above_hull_meV_per_atom": 32, "band_gap_eV": 3.72, "magnetic_order": "none"}, "notes_on_the_results": {"notes": ["The gap with spin–orbit coupling is HSE06's, less the 0.01 eV that the coupling takes from the gap in r²SCAN on this structure."]}, "run_times": {"this_property": ["HSE06 single point with band energies (8 atoms, 32 k-points, bands at 3 k-points): 18 s on 16 vCPUs (Intel Xeon).", "r²SCAN+SOC single point with band energies (8 atoms, 75 k-points, with a search for the band edges over many further k-points): 17 s on 16 vCPUs (Intel Xeon).", "Together these used 9.3 vCPU-minutes.", "Of these, the runs added for a study of the band edges with spin–orbit coupling (methods run: r²SCAN+SOC) used 4.5 vCPU-minutes.", "A calculation may also rest on runs that weren't added for it."]}}